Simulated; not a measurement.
{"formula": "MgZn2N2", "space_group": "P-3m1", "property": "point defect", "of": {"defect": "interstitial H"}, "method": {"name": "DD-RSH-CAM supercell at one k-point, with the atoms held where r²SCAN left them after a search in PBEsol, and corrected for its size", "program": "VASP 6.6.1, with our DFT code for the band gap and the permittivities, and pydefect 0.10.1 for the correction", "known_error": "Hydrogen's levels were 0.13 eV from measured ones on average in eight semiconductors."}, "notes": ["Charges from +1 to −1 were calculated, in a supercell of 90 atoms whose images lie 9.9 Å apart. There, at one mean-value k-point, away from Γ, VASP relaxed eleven defect structures with PBEsol, and then, with r²SCAN, the best at each charge that the defect held. A relaxation stops, often at its first step in the second functional, once it is predicted to gain under 4 meV more in the first or 8 meV in the second, and that gain is counted. One that runs out of steps may have up to 50 meV left. The size correction (after Kumagai and Oba) uses a static permittivity of 18 to 59 by axis.", "Only its likeliest places were calculated, so a lower one may have been missed. Only the nearest neighbours are listed, so longer bonds may be left out.", "A shallow level's depth isn't the hybrid's own, since the model takes its mass and permittivity from the study in r²SCAN."], "caution": "Some of these results are doubtful; see the notes after them.", "values": {"host_band_gap_eV": 1.62, "stable_charges": [1, 0], "transition_levels": [{"charges": "+1/0", "above_valence_band_eV": 1.62, "below_conduction_band_eV": 0.0, "kind": "shallow donor"}]}, "structure": {"cell": {"a": 3.309, "c": 5.73}, "sites": [["Mg", "1a", 0, 0, 0], ["Zn", "2d", "1/3", "2/3", 0.3476], ["N", "2d", "1/3", "2/3", 0.7665]], "relaxed_in": "r²SCAN", "starting_structure": "a calculated one from the Alexandria database"}, "ground_state": {"method": "r²SCAN", "program": "our DFT code", "energy_above_hull_meV_per_atom": 30, "magnetic_order": "none"}, "notes_on_the_results": {"notes": ["VASP then ran DD-RSH-CAM on two of the defect's structures and on the perfect cell, with the atoms held. Those are the states that were stable in r²SCAN or might become so, and the hybrid hasn't tested any other charge. The valence-band top is the perfect cell's highest level, moved by r²SCAN's step from its k-point to the true top, and the gap of 1.6 eV is DD-RSH-CAM's by our DFT code. DD-RSH-CAM's share of exact exchange falls from 100% at short range to 14% at long range, which is the inverse of the crystal's electronic permittivity, and is half way between at 0.3 Å.", "As the Fermi level rises through the gap, the defect's charge goes from +1 to 0. (+1/0) is shallow: no deeper state of its electron was found, and a hydrogen-like model with a calculated band mass of 0.13 free-electron masses binds it by under 0.01 eV. No negative state was found to be stable in the gap.", "Counting from the valence-band top, the study from r²SCAN's energies, in HSE06's gap of 1.5 eV, has (+1/0) shallow, under 0.01 eV from the conduction-band bottom by a hydrogen-like model.", "At a charge of +1, it has 1 N at 1.04 Å.", "In DD-RSH-CAM some of the charge is in a band at a charge of 0, so that state is left out.", "These further numbers aren't settled. A state at a charge of 0 isn't counted, since some of the charge is in a band. If it is counted, then by DD-RSH-CAM's own states, at +1 and 0, (+1/0) lies 0.87 eV inside the conduction band. The energy of so spread an electron depends on the cell. At its one k-point, the perfect crystal's lowest empty level lies 1.21 eV above the conduction-band bottom, and the electron gains up to 0.25 eV by exchange with itself.", "The remaining notes are on the crystal's structure and ground state.", "At its size, the gap in r²SCAN is typically 20 to 40% too narrow, by our tests, and can be under half the real one."]}, "run_times": {"this_property": ["Our DFT code, r²SCAN DFPT permittivity and Born charges with their ground state (5 atoms, 847 k-points, further k-points of its own for the field's response): 12 s on 16 vCPUs (AMD EPYC).", "Our DFT code, RPA@r²SCAN dielectric matrix at one q-point with its ground state (5 atoms, 9 k-points, 488 empty bands, 150 eV screening cutoff): 7 s on 4 vCPUs (Intel Xeon).", "Our DFT code, DD-RSH-CAM single point (5 atoms, 320 k-points): 13 s on 16 vCPUs (Intel Xeon).", "Our DFT code, r²SCAN single point (5 atoms, 196 k-points): 4 s on 4 vCPUs (AMD EPYC).", "Our DFT code, HSE06 single point (5 atoms, 320 k-points): 12 s on 16 vCPUs (AMD EPYC).", "Our DFT code, r²SCAN single point with band energies (5 atoms, 375 k-points, bands at 4 k-points): 5 s on 4 vCPUs (AMD EPYC).", "Our DFT code, r²SCAN DFPT Γ-point phonons, permittivity and Born charges with their ground state (5 atoms, 847 k-points, further k-points of its own for the field's response): 34 s on 4 vCPUs (Intel Xeon 6975P-C).", "pydefect, finite-size charge corrections, 12 runs: 2 to 3 s each on 4 vCPUs, summing to 31 s.", "Its runs, timed or not, include those on the perfect crystal, and the semilocal search for the defect's structures."]}}